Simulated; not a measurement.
{"series": "an impurity on one Si site of amorphous SiO₂ (at atom Si131) in a stack of SiO₂ on strained Si₀.₇₅Ge₀.₂₅(001), by its element", "what_changes": "its element", "about": "These values are gathered from the members' own records, and the series may have further members that aren't given here. A pair of members is compared in the methods that have both. The methods disagree on it if two put it in opposite orders, each by more than any stated margin, and it's otherwise too close to tell if one is within that margin. Signs are counted likewise. A percentage is null where the mean size is within the margin. Agreement between methods doesn't show that they're right.", "quantities": [{"quantity": "the formation energy of charge −1, in eV, with atoms exchanged with their elements and the Fermi level at the valence edge of Si₀.₇₅Ge₀.₂₅", "methods_and_checks": ["Plane-wave PAW DFT, with waves that fade out about a cutoff of 510 eV and end at 561, the one k-point (¼, ¼, ¼) and 0.01 eV of Gaussian smearing. The meta-GGA r²SCAN and the screened hybrid HSE06 each relaxed all the atoms, at a fixed lattice. Each cell is a periodic stack of 200 to 350 atoms or so, and a charge's images are corrected for in a model of layered dielectrics. Each charge has the lowest form that a search found near that site with the charge kept at the defect. Where a level lies outside the stack's gap, one of its charges is only metastable, and may lie several eV over a form that gives its carrier to the bands. A layer's band edges are calculated apart, in the same functional on a k-mesh, and lined up by the potential at its inner atoms. They are the bulk material's, and lack a thin layer's confinement, though a monolayer's are those of the lone sheet. A crystal's have r²SCAN's shift from spin–orbit coupling, which nothing else has, and a glass's lie in the tails of its bands. Against 10 measured levels of dangling bonds at Si and SiC under SiO₂, HSE06 was 0.58 eV off on average (28% of the gap). That failed our check, as it did no better between like cases than predicting no change. On Si its +1/0 levels were on average 0.31 eV too low (28%), and its 0/−1 levels 0.13 eV too high (12%). On SiC those of a C adatom over a second-layer C, which may not be the measured centre, were 2.01 eV too high (62%). Against 46 measured levels of main-group defects in bulk crystals, placed in the middle of such stacks' channels, HSE06 gave a value for 43, and was 0.13 eV off on average (7% of the gap). That missed our marks, but beat predicting no change between like cases. Against 24 measured levels of transition metals placed likewise, HSE06 was 0.18 eV off on average (13% of the gap). That passed our check. Against 9 measured levels in insulators, which are less surely assigned, HSE06 gave a value for 7, and was 0.54 eV off on average (8% of the insulator's calculated gap), mostly too low. That missed our marks, but beat predicting no change between like cases. Against 36 measured valence offsets at insulators, HSE06 was 0.73 eV off on average (36% of their size), mostly too low. That missed our marks, but beat predicting no change between like cases. HSE06's isotropic hyperfine couplings were a median of 22% from 9 measured ones. That missed our marks, but beat predicting no change between like cases. On SiO₂ on strained Si₀.₇₅Ge₀.₂₅(001): The disorder of so small a cell leaves a built-in field of about 0.5 V/nm in the film, in HSE06, which shifts its levels with depth. The alloy's order has two planes of pure Si and two of half Ge in turn, which a trend with depth will follow. The three planes beside interface 2 have no Ge."], "members": [{"member": "Al in place of Si, 1.3 Å into the amorphous SiO₂ from interface 1, strained Si₀.₇₅Ge₀.₂₅(001) under SiO₂ (at Si131, which was bonded to four O)", "HSE06": 0.04, "r²SCAN": -0.35}, {"member": "As in place of Si, 1.2 Å into the amorphous SiO₂ from interface 1, strained Si₀.₇₅Ge₀.₂₅(001) under SiO₂ (at Si131, which was bonded to four O)", "note": "In HSE06 these atoms have left their sites in the clean stack, by up to 3.1 Å: in charge +1 and 0, O190; in charge −1, O191. The energies and levels of such a charge include that rearrangement. In charge −1 the atoms ended in different forms in HSE06 and r²SCAN, so part of their difference is one of structure. In HSE06's charge −1 one of the stack's own H atoms has left its bond (Si102–H109), which makes another defect. Its energy and levels include that reaction.", "HSE06": 5.82, "HISS": 6.38, "r²SCAN": 5.66}, {"member": "B in place of Si, 1.1 Å into the amorphous SiO₂ from interface 1, strained Si₀.₇₅Ge₀.₂₅(001) under SiO₂ (at Si131, which was bonded to four O)", "HSE06": 2.5, "HISS": 2.95, "r²SCAN": 2.28}, {"member": "Ga in place of Si, 1.3 Å into the amorphous SiO₂ from interface 1, strained Si₀.₇₅Ge₀.₂₅(001) under SiO₂ (at Si131, which was bonded to four O)", "HSE06": 3.22, "HISS": 3.56, "r²SCAN": 2.94}, {"member": "La in place of Si, 1.7 Å into the amorphous SiO₂ from interface 1, strained Si₀.₇₅Ge₀.₂₅(001) under SiO₂ (at Si131, which was bonded to four O)", "HISS": 0.71, "r²SCAN": 0.02}, {"member": "P in place of Si, 1.1 Å into the amorphous SiO₂ from interface 1, strained Si₀.₇₅Ge₀.₂₅(001) under SiO₂ (at Si131, which was bonded to four O)", "HSE06": 4.78, "HISS": 5.34, "r²SCAN": 4.6}, {"member": "Sb in place of Si, 1.7 Å into the amorphous SiO₂ from interface 1, strained Si₀.₇₅Ge₀.₂₅(001) under SiO₂ (at Si131, which was bonded to four O)", "note": "In HSE06 these atoms have left their sites in the clean stack, by up to 2.4 Å: in charge +1 and 0, O191. The energies and levels of such a charge include that rearrangement.", "HSE06": 5.81, "HISS": 6.4, "r²SCAN": 5.39}, {"member": "Sn in place of Si, 1.1 Å into the amorphous SiO₂ from interface 1, strained Si₀.₇₅Ge₀.₂₅(001) under SiO₂ (at Si131, which was bonded to four O)", "HSE06": 6.1, "HISS": 6.67, "r²SCAN": 5.61}, {"member": "W in place of Si, 1.2 Å into the amorphous SiO₂ from interface 1, strained Si₀.₇₅Ge₀.₂₅(001) under SiO₂ (at Si131, which was bonded to four O)", "note": "In HSE06 these atoms have left their sites in the clean stack, by up to 1.9 Å: in charge −1, O196. The energies and levels of such a charge include that rearrangement.", "HSE06": 6.65, "HISS": 7.31, "r²SCAN": 6.02}]}, {"quantity": "the level +1/0, in eV over the valence edge of Si₀.₇₅Ge₀.₂₅", "methods_and_checks": ["Plane-wave PAW DFT, with waves that fade out about a cutoff of 510 eV and end at 561, the one k-point (¼, ¼, ¼) and 0.01 eV of Gaussian smearing. The meta-GGA r²SCAN and the screened hybrid HSE06 each relaxed all the atoms, at a fixed lattice. Each cell is a periodic stack of 200 to 350 atoms or so, and a charge's images are corrected for in a model of layered dielectrics. Each charge has the lowest form that a search found near that site with the charge kept at the defect. Where a level lies outside the stack's gap, one of its charges is only metastable, and may lie several eV over a form that gives its carrier to the bands. A layer's band edges are calculated apart, in the same functional on a k-mesh, and lined up by the potential at its inner atoms. They are the bulk material's, and lack a thin layer's confinement, though a monolayer's are those of the lone sheet. A crystal's have r²SCAN's shift from spin–orbit coupling, which nothing else has, and a glass's lie in the tails of its bands. Against 10 measured levels of dangling bonds at Si and SiC under SiO₂, HSE06 was 0.58 eV off on average (28% of the gap). That failed our check, as it did no better between like cases than predicting no change. On Si its +1/0 levels were on average 0.31 eV too low (28%), and its 0/−1 levels 0.13 eV too high (12%). On SiC those of a C adatom over a second-layer C, which may not be the measured centre, were 2.01 eV too high (62%). Against 46 measured levels of main-group defects in bulk crystals, placed in the middle of such stacks' channels, HSE06 gave a value for 43, and was 0.13 eV off on average (7% of the gap). That missed our marks, but beat predicting no change between like cases. Against 24 measured levels of transition metals placed likewise, HSE06 was 0.18 eV off on average (13% of the gap). That passed our check. Against 9 measured levels in insulators, which are less surely assigned, HSE06 gave a value for 7, and was 0.54 eV off on average (8% of the insulator's calculated gap), mostly too low. That missed our marks, but beat predicting no change between like cases. Against 36 measured valence offsets at insulators, HSE06 was 0.73 eV off on average (36% of their size), mostly too low. That missed our marks, but beat predicting no change between like cases. HSE06's isotropic hyperfine couplings were a median of 22% from 9 measured ones. That missed our marks, but beat predicting no change between like cases. On SiO₂ on strained Si₀.₇₅Ge₀.₂₅(001): The disorder of so small a cell leaves a built-in field of about 0.5 V/nm in the film, in HSE06, which shifts its levels with depth. The alloy's order has two planes of pure Si and two of half Ge in turn, which a trend with depth will follow. The three planes beside interface 2 have no Ge."], "members": [{"member": "As in place of Si, 1.2 Å into the amorphous SiO₂ from interface 1, strained Si₀.₇₅Ge₀.₂₅(001) under SiO₂ (at Si131, which was bonded to four O)", "note": "In HSE06 these atoms have left their sites in the clean stack, by up to 3.1 Å: in charge +1 and 0, O190; in charge −1, O191. The energies and levels of such a charge include that rearrangement. In charge −1 the atoms ended in different forms in HSE06 and r²SCAN, so part of their difference is one of structure. In HSE06's charge −1 one of the stack's own H atoms has left its bond (Si102–H109), which makes another defect. Its energy and levels include that reaction.", "HSE06": 0.32, "HISS": 0.45, "TASK": 0.09, "r²SCAN": 0.06}, {"member": "P in place of Si, 1.1 Å into the amorphous SiO₂ from interface 1, strained Si₀.₇₅Ge₀.₂₅(001) under SiO₂ (at Si131, which was bonded to four O)", "note": "In HSE06 these two charges are never the lowest together.", "HSE06": 1.74, "HISS": 2.09, "TASK": 1.56, "r²SCAN": 1.33}, {"member": "Sb in place of Si, 1.7 Å into the amorphous SiO₂ from interface 1, strained Si₀.₇₅Ge₀.₂₅(001) under SiO₂ (at Si131, which was bonded to four O)", "note": "In HSE06 these atoms have left their sites in the clean stack, by up to 2.4 Å: in charge +1 and 0, O191. The energies and levels of such a charge include that rearrangement.", "HSE06": 0.06, "HISS": 0.23, "TASK": -0.33}, {"member": "W in place of Si, 1.2 Å into the amorphous SiO₂ from interface 1, strained Si₀.₇₅Ge₀.₂₅(001) under SiO₂ (at Si131, which was bonded to four O)", "note": "In HSE06 these atoms have left their sites in the clean stack, by up to 1.9 Å: in charge −1, O196. The energies and levels of such a charge include that rearrangement.", "HISS": 0.28, "TASK": -0.02, "r²SCAN": -0.07}]}, {"quantity": "the level 0/−1, in eV over the valence edge of Si₀.₇₅Ge₀.₂₅", "methods_and_checks": ["Plane-wave PAW DFT, with waves that fade out about a cutoff of 510 eV and end at 561, the one k-point (¼, ¼, ¼) and 0.01 eV of Gaussian smearing. The meta-GGA r²SCAN and the screened hybrid HSE06 each relaxed all the atoms, at a fixed lattice. Each cell is a periodic stack of 200 to 350 atoms or so, and a charge's images are corrected for in a model of layered dielectrics. Each charge has the lowest form that a search found near that site with the charge kept at the defect. Where a level lies outside the stack's gap, one of its charges is only metastable, and may lie several eV over a form that gives its carrier to the bands. A layer's band edges are calculated apart, in the same functional on a k-mesh, and lined up by the potential at its inner atoms. They are the bulk material's, and lack a thin layer's confinement, though a monolayer's are those of the lone sheet. A crystal's have r²SCAN's shift from spin–orbit coupling, which nothing else has, and a glass's lie in the tails of its bands. Against 10 measured levels of dangling bonds at Si and SiC under SiO₂, HSE06 was 0.58 eV off on average (28% of the gap). That failed our check, as it did no better between like cases than predicting no change. On Si its +1/0 levels were on average 0.31 eV too low (28%), and its 0/−1 levels 0.13 eV too high (12%). On SiC those of a C adatom over a second-layer C, which may not be the measured centre, were 2.01 eV too high (62%). Against 46 measured levels of main-group defects in bulk crystals, placed in the middle of such stacks' channels, HSE06 gave a value for 43, and was 0.13 eV off on average (7% of the gap). That missed our marks, but beat predicting no change between like cases. Against 24 measured levels of transition metals placed likewise, HSE06 was 0.18 eV off on average (13% of the gap). That passed our check. Against 9 measured levels in insulators, which are less surely assigned, HSE06 gave a value for 7, and was 0.54 eV off on average (8% of the insulator's calculated gap), mostly too low. That missed our marks, but beat predicting no change between like cases. Against 36 measured valence offsets at insulators, HSE06 was 0.73 eV off on average (36% of their size), mostly too low. That missed our marks, but beat predicting no change between like cases. HSE06's isotropic hyperfine couplings were a median of 22% from 9 measured ones. That missed our marks, but beat predicting no change between like cases. On SiO₂ on strained Si₀.₇₅Ge₀.₂₅(001): The disorder of so small a cell leaves a built-in field of about 0.5 V/nm in the film, in HSE06, which shifts its levels with depth. The alloy's order has two planes of pure Si and two of half Ge in turn, which a trend with depth will follow. The three planes beside interface 2 have no Ge."], "members": [{"member": "As in place of Si, 1.2 Å into the amorphous SiO₂ from interface 1, strained Si₀.₇₅Ge₀.₂₅(001) under SiO₂ (at Si131, which was bonded to four O)", "note": "In HSE06 these atoms have left their sites in the clean stack, by up to 3.1 Å: in charge +1 and 0, O190; in charge −1, O191. The energies and levels of such a charge include that rearrangement. In charge −1 the atoms ended in different forms in HSE06 and r²SCAN, so part of their difference is one of structure. In HSE06's charge −1 one of the stack's own H atoms has left its bond (Si102–H109), which makes another defect. Its energy and levels include that reaction.", "HSE06": 0.34, "HISS": 0.6, "TASK": -0.04, "r²SCAN": 0.18}, {"member": "P in place of Si, 1.1 Å into the amorphous SiO₂ from interface 1, strained Si₀.₇₅Ge₀.₂₅(001) under SiO₂ (at Si131, which was bonded to four O)", "note": "In HSE06 these two charges are never the lowest together.", "HSE06": 0.1}, {"member": "Sb in place of Si, 1.7 Å into the amorphous SiO₂ from interface 1, strained Si₀.₇₅Ge₀.₂₅(001) under SiO₂ (at Si131, which was bonded to four O)", "note": "In HSE06 these atoms have left their sites in the clean stack, by up to 2.4 Å: in charge +1 and 0, O191. The energies and levels of such a charge include that rearrangement.", "HSE06": 0.67, "HISS": 0.97, "TASK": 0.33, "r²SCAN": 0.41}, {"member": "Sn in place of Si, 1.1 Å into the amorphous SiO₂ from interface 1, strained Si₀.₇₅Ge₀.₂₅(001) under SiO₂ (at Si131, which was bonded to four O)", "note": "In HSE06 these two charges are never the lowest together.", "HSE06": 1.86, "HISS": 2.15, "TASK": 1.53, "r²SCAN": 1.5}, {"member": "W in place of Si, 1.2 Å into the amorphous SiO₂ from interface 1, strained Si₀.₇₅Ge₀.₂₅(001) under SiO₂ (at Si131, which was bonded to four O)", "note": "In HSE06 these atoms have left their sites in the clean stack, by up to 1.9 Å: in charge −1, O196. The energies and levels of such a charge include that rearrangement.", "HSE06": 1.45, "HISS": 1.9, "TASK": 0.86, "r²SCAN": 0.98}]}, {"quantity": "the formation energy of charge +1, in eV, with atoms exchanged with their elements and the Fermi level at the valence edge of Si₀.₇₅Ge₀.₂₅", "methods_and_checks": ["Plane-wave PAW DFT, with waves that fade out about a cutoff of 510 eV and end at 561, the one k-point (¼, ¼, ¼) and 0.01 eV of Gaussian smearing. The meta-GGA r²SCAN and the screened hybrid HSE06 each relaxed all the atoms, at a fixed lattice. Each cell is a periodic stack of 200 to 350 atoms or so, and a charge's images are corrected for in a model of layered dielectrics. Each charge has the lowest form that a search found near that site with the charge kept at the defect. Where a level lies outside the stack's gap, one of its charges is only metastable, and may lie several eV over a form that gives its carrier to the bands. A layer's band edges are calculated apart, in the same functional on a k-mesh, and lined up by the potential at its inner atoms. They are the bulk material's, and lack a thin layer's confinement, though a monolayer's are those of the lone sheet. A crystal's have r²SCAN's shift from spin–orbit coupling, which nothing else has, and a glass's lie in the tails of its bands. Against 10 measured levels of dangling bonds at Si and SiC under SiO₂, HSE06 was 0.58 eV off on average (28% of the gap). That failed our check, as it did no better between like cases than predicting no change. On Si its +1/0 levels were on average 0.31 eV too low (28%), and its 0/−1 levels 0.13 eV too high (12%). On SiC those of a C adatom over a second-layer C, which may not be the measured centre, were 2.01 eV too high (62%). Against 46 measured levels of main-group defects in bulk crystals, placed in the middle of such stacks' channels, HSE06 gave a value for 43, and was 0.13 eV off on average (7% of the gap). That missed our marks, but beat predicting no change between like cases. Against 24 measured levels of transition metals placed likewise, HSE06 was 0.18 eV off on average (13% of the gap). That passed our check. Against 9 measured levels in insulators, which are less surely assigned, HSE06 gave a value for 7, and was 0.54 eV off on average (8% of the insulator's calculated gap), mostly too low. That missed our marks, but beat predicting no change between like cases. Against 36 measured valence offsets at insulators, HSE06 was 0.73 eV off on average (36% of their size), mostly too low. That missed our marks, but beat predicting no change between like cases. HSE06's isotropic hyperfine couplings were a median of 22% from 9 measured ones. That missed our marks, but beat predicting no change between like cases. On SiO₂ on strained Si₀.₇₅Ge₀.₂₅(001): The disorder of so small a cell leaves a built-in field of about 0.5 V/nm in the film, in HSE06, which shifts its levels with depth. The alloy's order has two planes of pure Si and two of half Ge in turn, which a trend with depth will follow. The three planes beside interface 2 have no Ge."], "members": [{"member": "As in place of Si, 1.2 Å into the amorphous SiO₂ from interface 1, strained Si₀.₇₅Ge₀.₂₅(001) under SiO₂ (at Si131, which was bonded to four O)", "note": "In HSE06 these atoms have left their sites in the clean stack, by up to 3.1 Å: in charge +1 and 0, O190; in charge −1, O191. The energies and levels of such a charge include that rearrangement. In charge −1 the atoms ended in different forms in HSE06 and r²SCAN, so part of their difference is one of structure. In HSE06's charge −1 one of the stack's own H atoms has left its bond (Si102–H109), which makes another defect. Its energy and levels include that reaction.", "HSE06": 5.17, "HISS": 5.33, "r²SCAN": 5.42}, {"member": "P in place of Si, 1.1 Å into the amorphous SiO₂ from interface 1, strained Si₀.₇₅Ge₀.₂₅(001) under SiO₂ (at Si131, which was bonded to four O)", "HSE06": 2.94, "HISS": 2.88, "r²SCAN": 3.39}, {"member": "Sb in place of Si, 1.7 Å into the amorphous SiO₂ from interface 1, strained Si₀.₇₅Ge₀.₂₅(001) under SiO₂ (at Si131, which was bonded to four O)", "note": "In HSE06 these atoms have left their sites in the clean stack, by up to 2.4 Å: in charge +1 and 0, O191. The energies and levels of such a charge include that rearrangement.", "HSE06": 5.08, "HISS": 5.21, "r²SCAN": 5.2}, {"member": "W in place of Si, 1.2 Å into the amorphous SiO₂ from interface 1, strained Si₀.₇₅Ge₀.₂₅(001) under SiO₂ (at Si131, which was bonded to four O)", "note": "In HSE06 these atoms have left their sites in the clean stack, by up to 1.9 Å: in charge −1, O196. The energies and levels of such a charge include that rearrangement.", "HSE06": 5.03, "HISS": 5.13, "r²SCAN": 5.12}], "agreement": {"margin": 0.05, "all methods": {"on_each_member's_sign": {"agree": 4, "disagree": 0}, "on_each_pair's_order": {"agree": 5, "disagree": 0, "too_close_to_tell": 1}}, "HISS against HSE06": {"on_each_member's_sign": {"agree": 4, "disagree": 0}, "on_each_pair's_order": {"agree": 5, "disagree": 0, "too_close_to_tell": 1}, "mean_difference": 0.0825, "mean_absolute_difference_as_percent_of_the_mean_size": 2.5, "mean_absolute_difference_in_changes_between_members_as_percent_of_their_mean_size": 10.2}, "r²SCAN against HSE06": {"on_each_member's_sign": {"agree": 4, "disagree": 0}, "on_each_pair's_order": {"agree": 5, "disagree": 0, "too_close_to_tell": 1}, "mean_difference": 0.228, "mean_absolute_difference_as_percent_of_the_mean_size": 5.0, "mean_absolute_difference_in_changes_between_members_as_percent_of_their_mean_size": 18.0}}}, {"quantity": "the formation energy of charge 0, in eV, with atoms exchanged with their elements", "methods_and_checks": ["Plane-wave PAW DFT, with waves that fade out about a cutoff of 510 eV and end at 561, the one k-point (¼, ¼, ¼) and 0.01 eV of Gaussian smearing. The meta-GGA r²SCAN and the screened hybrid HSE06 each relaxed all the atoms, at a fixed lattice. Each cell is a periodic stack of 200 to 350 atoms or so, and a charge's images are corrected for in a model of layered dielectrics. Each charge has the lowest form that a search found near that site with the charge kept at the defect. Where a level lies outside the stack's gap, one of its charges is only metastable, and may lie several eV over a form that gives its carrier to the bands. A layer's band edges are calculated apart, in the same functional on a k-mesh, and lined up by the potential at its inner atoms. They are the bulk material's, and lack a thin layer's confinement, though a monolayer's are those of the lone sheet. A crystal's have r²SCAN's shift from spin–orbit coupling, which nothing else has, and a glass's lie in the tails of its bands. Against 10 measured levels of dangling bonds at Si and SiC under SiO₂, HSE06 was 0.58 eV off on average (28% of the gap). That failed our check, as it did no better between like cases than predicting no change. On Si its +1/0 levels were on average 0.31 eV too low (28%), and its 0/−1 levels 0.13 eV too high (12%). On SiC those of a C adatom over a second-layer C, which may not be the measured centre, were 2.01 eV too high (62%). Against 46 measured levels of main-group defects in bulk crystals, placed in the middle of such stacks' channels, HSE06 gave a value for 43, and was 0.13 eV off on average (7% of the gap). That missed our marks, but beat predicting no change between like cases. Against 24 measured levels of transition metals placed likewise, HSE06 was 0.18 eV off on average (13% of the gap). That passed our check. Against 9 measured levels in insulators, which are less surely assigned, HSE06 gave a value for 7, and was 0.54 eV off on average (8% of the insulator's calculated gap), mostly too low. That missed our marks, but beat predicting no change between like cases. Against 36 measured valence offsets at insulators, HSE06 was 0.73 eV off on average (36% of their size), mostly too low. That missed our marks, but beat predicting no change between like cases. HSE06's isotropic hyperfine couplings were a median of 22% from 9 measured ones. That missed our marks, but beat predicting no change between like cases. On SiO₂ on strained Si₀.₇₅Ge₀.₂₅(001): The disorder of so small a cell leaves a built-in field of about 0.5 V/nm in the film, in HSE06, which shifts its levels with depth. The alloy's order has two planes of pure Si and two of half Ge in turn, which a trend with depth will follow. The three planes beside interface 2 have no Ge."], "members": [{"member": "As in place of Si, 1.2 Å into the amorphous SiO₂ from interface 1, strained Si₀.₇₅Ge₀.₂₅(001) under SiO₂ (at Si131, which was bonded to four O)", "note": "In HSE06 these atoms have left their sites in the clean stack, by up to 3.1 Å: in charge +1 and 0, O190; in charge −1, O191. The energies and levels of such a charge include that rearrangement. In charge −1 the atoms ended in different forms in HSE06 and r²SCAN, so part of their difference is one of structure. In HSE06's charge −1 one of the stack's own H atoms has left its bond (Si102–H109), which makes another defect. Its energy and levels include that reaction.", "HSE06": 5.49, "HISS": 5.78, "r²SCAN": 5.48}, {"member": "C in place of Si, 1.1 Å into the amorphous SiO₂ from interface 1, strained Si₀.₇₅Ge₀.₂₅(001) under SiO₂ (at Si131, which was bonded to four O)", "HSE06": 7.15, "HISS": 7.63, "r²SCAN": 7.43}, {"member": "Ge in place of Si, 1.2 Å into the amorphous SiO₂ from interface 1, strained Si₀.₇₅Ge₀.₂₅(001) under SiO₂ (at Si131, which was bonded to four O)", "HSE06": 3.69, "HISS": 3.88, "r²SCAN": 3.77}, {"member": "Hf in place of Si, 1.4 Å into the amorphous SiO₂ from interface 1, strained Si₀.₇₅Ge₀.₂₅(001) under SiO₂ (at Si131, which was bonded to four O)", "HSE06": -1.18, "HISS": -1.15, "r²SCAN": -1.23}, {"member": "P in place of Si, 1.1 Å into the amorphous SiO₂ from interface 1, strained Si₀.₇₅Ge₀.₂₅(001) under SiO₂ (at Si131, which was bonded to four O)", "HSE06": 4.68, "HISS": 4.97, "r²SCAN": 4.71}, {"member": "Sb in place of Si, 1.7 Å into the amorphous SiO₂ from interface 1, strained Si₀.₇₅Ge₀.₂₅(001) under SiO₂ (at Si131, which was bonded to four O)", "note": "In HSE06 these atoms have left their sites in the clean stack, by up to 2.4 Å: in charge +1 and 0, O191. The energies and levels of such a charge include that rearrangement.", "HSE06": 5.14, "HISS": 5.44, "r²SCAN": 4.98}, {"member": "Sn in place of Si, 1.1 Å into the amorphous SiO₂ from interface 1, strained Si₀.₇₅Ge₀.₂₅(001) under SiO₂ (at Si131, which was bonded to four O)", "HSE06": 4.24, "HISS": 4.52, "r²SCAN": 4.11}, {"member": "Ti in place of Si, 1.3 Å into the amorphous SiO₂ from interface 1, strained Si₀.₇₅Ge₀.₂₅(001) under SiO₂ (at Si131, which was bonded to four O)", "HSE06": -0.75, "HISS": -0.71, "r²SCAN": -0.66}, {"member": "W in place of Si, 1.2 Å into the amorphous SiO₂ from interface 1, strained Si₀.₇₅Ge₀.₂₅(001) under SiO₂ (at Si131, which was bonded to four O)", "note": "In HSE06 these atoms have left their sites in the clean stack, by up to 1.9 Å: in charge −1, O196. The energies and levels of such a charge include that rearrangement.", "HSE06": 5.2, "HISS": 5.41, "r²SCAN": 5.05}], "agreement": {"margin": 0.05, "all methods": {"on_each_member's_sign": {"agree": 9, "disagree": 0}, "on_each_pair's_order": {"agree": 35, "disagree": 0, "too_close_to_tell": 1}}, "HISS against HSE06": {"on_each_member's_sign": {"agree": 9, "disagree": 0}, "on_each_pair's_order": {"agree": 35, "disagree": 0, "too_close_to_tell": 1}, "mean_difference": 0.234, "mean_absolute_difference_as_percent_of_the_mean_size": 5.6, "mean_absolute_difference_in_changes_between_members_as_percent_of_their_mean_size": 5.1}, "r²SCAN against HSE06": {"on_each_member's_sign": {"agree": 9, "disagree": 0}, "on_each_pair's_order": {"agree": 36, "disagree": 0}, "mean_difference": -0.00222, "mean_absolute_difference_as_percent_of_the_mean_size": 2.6, "mean_absolute_difference_in_changes_between_members_as_percent_of_their_mean_size": 5.3}}}]}